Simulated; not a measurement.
{"formula": "NaBiSn2S4", "space_group": "Fmm2", "property": "plasma frequency and Fermi velocity", "method": {"name": "r²SCAN", "program": "The DFT code and BoltzTraP2 26.3.1", "known_error": "In our tests on 28 metals, its plasma frequencies missed the measured ones by 13% in the median and were mostly too high, most of all in the magnets Fe and FeSn, at 1.7 and 2.6 times the measured."}, "caution": "Some of these results are doubtful; see the notes after them.", "values": {"plasma_frequency_eV": null, "rms_fermi_velocity_1e5_m_per_s": null, "resistivity_times_mean_free_path_1e-16_ohm_m2": null}, "structure": {"cell": {"a": 8.14, "b": 11.645, "c": 8.323}, "sites": [["Na", "4a", 0, 0, 0], ["Bi", "4a", 0, 0, 0.4775], ["Sn", "8b", 0.25, 0.25, 0.2456], ["S", "8c", 0, 0.2419, 0.5262], ["S", "8d", 0.2382, 0, 0.2627]], "relaxed_in": "r²SCAN", "starting_structure": "a calculated one from the Alexandria database"}, "ground_state": {"method": "r²SCAN", "program": "dft", "energy_above_hull_meV_per_atom": 56, "magnetic_order": "none"}, "notes_on_the_results": {"notes": ["BoltzTraP2 interpolated the bands from 9921 irreducible k-points. The sums over the Fermi surface are at 300 K, without spin–orbit coupling. The plasma frequency is Drude's, unscreened. All electrons are taken to have one mean free path λ, which isn't calculated. Correlations that make electrons heavier are left out. The figures below failed a check, so they are only a guide, and aren't given as values.", "The plasma frequency is 0.36 eV along c, 0.36 along a and 0.35 along b, with a root mean square of 0.36. The root-mean-square velocity is 3.02 × 10⁵ m/s. On their own k-mesh, these sums have 0.013 states per eV and atom at the Fermi level.", "The resistivity times λ is 1300 × 10⁻¹⁶ Ω m² in all directions. A product of over 999 isn't given as a value, since it is only rough, and the k-mesh's noise can make it far too low.", "With under 0.02 states per eV and atom at the Fermi level the sums are unsure, since the k-meshes may miss or misjudge such small pockets of carriers.", "The remaining notes are on the crystal's structure and ground state.", "The ground state's bands, in r²SCAN, touch or overlap only slightly, and that functional can close a real gap.", "Spin–orbit coupling takes the ground state's density of states at the Fermi level from 0.02 to 0.06 per eV per atom."]}, "run_times": {"this_property": ["r²SCAN single point with band energies (8 atoms, 128 k-points, bands at 79 k-points): 23 s on 4 vCPUs (Intel Xeon).", "r²SCAN single point with band energies, 15 runs (8 atoms, 128 k-points): from 10 s (bands at 320 k-points) to 69 s (bands at 1,782 k-points) on 16 vCPUs, summing to 7.7 min.", "BoltzTraP2, band interpolation and Boltzmann transport, 4 runs (8 atoms, 4 bands): from 2 s (183 irreducible k-points) to 8 s (1,229 irreducible k-points) on 4 vCPUs (AMD EPYC), summing to 16 s.", "BoltzTraP2, band interpolation and Boltzmann transport, 2 runs (8 atoms, 4 bands): 75 s (3,564 irreducible k-points) and 8.4 min (9,921 irreducible k-points) on 32 vCPUs (AMD EPYC).", "Together these used 7.3 vCPU-hours."]}}